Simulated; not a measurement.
{"formula": "CrMnPt6", "space_group": "P-6m2", "property": "relaxed structure and formation energy", "method": {"name": "r²SCAN", "program": "our DFT code", "known_error": "On magnetic metals in our tests, it missed measured formation enthalpies by 0.08 eV per atom and volumes by 2% on average. Its competing phases and elements may have used any of our builds. Put on one zero, their energies agreed within 0.13 meV per atom in nine of ten, but about one magnetic run in fifty ended in another state."}, "notes": ["A learned potential took the relaxation's first steps, and DFT finished it. No distortion of lower symmetry was looked for, except any that an order of spins or orbitals brings, so the crystal may be unstable against one.", "The values with spin–orbit coupling rest on a further run, with no atom moved and the spins started along c. All the others leave it out. In our tests on six compounds, our DFT code and VASP differed by 0.01 eV per atom on average in the coupling's effect on the formation energy.", "The hull is built from a list of measured and predicted phases of these elements, in the same method. Most of those were relaxed by a learned potential and then loosely by DFT, which in a few left the potential's cell as it was.", "In our tests the cohesive energies of 22 transition metals missed by 0.4 eV per atom on average, and a compound carries its elements' errors in proportion.", "The states at the Fermi level are averaged over about 0.1 eV.", "A label such as Pt1 counts that element's sites, in the structure's order.", "The formation energy is relative to antiferromagnetic bcc Cr, antiferromagnetic δ-Mn (lower in r²SCAN than its usual form) and fcc Pt.", "r²SCAN puts the magnetic metals Cr, Fe and Co too low in energy beside many of their compounds, so one that has been made can seem unstable, most of all where that element is among its competing phases. In our tests, the formation energies of CoSb, Co₂P, Zr₂Co, HfCo₂, FeGe, FeSi and Cr₃Si lay about 0.1 to 0.2 eV per atom above measured ones, but those of Pt's alloys with Cr or Fe (CrPt₃, FePt, FePt₃ and Fe₃Pt) lay about as far below.", "r²SCAN can give a metal moments that are too large, or that the real one lacks, and can choose the wrong order."], "values": {"formation_energy_eV_per_atom": -0.352, "energy_above_hull_meV_per_atom": 72, "cohesive_energy_eV_per_atom": 5.45, "band_gap_eV": 0.0, "states_at_fermi_level_per_eV_per_atom": 1.08, "unenhanced_sommerfeld_coefficient_mJ_per_K2_per_mol_of_atoms": 2.55, "density_g_per_cm3": 17.69, "volume_Å3_per_atom": 14.99, "magnetic_order": "antiferromagnetic", "kind_of_order_is_decided_in_this_method": true, "net_moment_μB_per_formula_unit": 0.0, "formation_energy_with_spin_orbit_eV_per_atom": -0.337, "band_gap_with_spin_orbit_eV": 0.0, "states_at_fermi_level_with_spin_orbit_per_eV_per_atom": 1.08, "dimensions_of_bonding": 3, "is_polar": false, "nearest_neighbours_Å": {"Pt–Pt": 2.73, "Cr–Pt": 2.75, "Mn–Pt": 2.75}, "neighbours": {"Cr": "12 Pt (6 at 2.75 and 6 at 2.78 Å) [anticuboctahedron]", "Mn": "12 Pt (6 at 2.75 and 6 at 2.79 Å) [anticuboctahedron]", "Pt1": "8 Pt (2 at 2.74, 2 at 2.76 and 4 at 2.79 Å), 2 Cr at 2.75 Å and 2 Mn at 2.79 Å [anticuboctahedron]", "Pt2": "8 Pt (2 at 2.73, 2 at 2.76 and 4 at 2.79 Å), 2 Mn at 2.75 Å and 2 Cr at 2.78 Å [anticuboctahedron]"}, "shortest_distances_of_other_pairs_Å": {"Cr–Mn": 3.91}, "lowest_mixture_of_other_formulas": [{"formula": "CrPt3", "space_group": "Pm-3m", "share_of_atoms": 0.5, "formation_energy_eV_per_atom": -0.334, "structure_is_from": "the Materials Project"}, {"formula": "MnPt3", "space_group": "Pm-3m", "share_of_atoms": 0.5, "formation_energy_eV_per_atom": -0.515, "structure_is_from": "the Materials Project"}], "energy_above_that_mixture_meV_per_atom": 72}, "structure": {"cell": {"a": 5.493, "c": 4.589}, "sites": [["Cr", "1a", 0, 0, 0], ["Mn", "1d", "1/3", "2/3", 0.5], ["Pt", "3j", 0.5006, 0.4994, 0], ["Pt", "3k", 0.8344, 0.1656, 0.5]], "relaxed_in": "r²SCAN", "before_relaxation": {"source": "a calculated one from the Open Quantum Materials Database", "space_group": "P-6m2", "cell": {"a": 5.537, "c": 4.511}, "sites": [["Cr", "1a", 0, 0, 0], ["Mn", "1d", "1/3", "2/3", 0.5], ["Pt", "3j", 0.5002, 0.4998, 0], ["Pt", "3k", 0.8376, 0.1624, 0.5]]}}, "notes_on_the_results": {"notes": ["Another structure of this formula, one from the Materials Project in space group P4/mmm, lies 67 meV per atom below the crystal. That structure has a formation energy of −0.419 eV per atom and 14.9 Å³ per atom, and is listed with 8 atoms in its primitive cell. On its own mesh of k-points, that structure's gap is zero in r²SCAN."]}, "run_times": {"relaxation_and_ground_state": ["The learned potential PET-OMat, first guess at the structure, which DFT may not use (8 atoms): 7 s on 4 vCPUs (AMD EPYC).", "Our DFT code, r²SCAN single point, 7 runs (8 atoms, spin-polarised): from 5 s (80 k-points) to 49 s (891 k-points) on 4 vCPUs, summing to 2.4 min.", "Our DFT code, r²SCAN single point, 11 runs (spin-polarised): from 26 s (16 atoms, 216 k-points, light settings) to 2.4 min (32 atoms, 120 k-points, light settings) on 16 vCPUs, summing to 12 min.", "Our DFT code, r²SCAN relaxation, 4 runs (spin-polarised): from 18 s (8 atoms, 392 k-points, 5 steps) to 63 s (32 atoms, 90 k-points, 4 steps) on 16 vCPUs (Intel Xeon), summing to 2.1 min.", "Our DFT code, r²SCAN single point with band energies (32 atoms, 300 k-points, bands at 120 k-points, spin-polarised): 2.9 min on 16 vCPUs (AMD EPYC).", "Our DFT code, r²SCAN single point with density of states (32 atoms, 54 k-points, 432-point k-mesh for the density of states, spin-polarised): 3.0 min on 16 vCPUs (Intel Xeon).", "Our DFT code, r²SCAN+SOC single point with density of states (32 atoms, 54 k-points, 432-point k-mesh for the density of states): 11 min on 16 vCPUs (Intel Xeon).", "Together these used 8.4 vCPU-hours."]}}